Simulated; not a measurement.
{"material": "amorphous B₄₀Si₂₄Al₂₃Ti₁₃ oxide", "family": "silicate glasses and oxynitrides", "design": {"base": "B", "second": "Al", "second_percent": 23, "third": "Si", "third_percent": 24, "fourth": "Ti", "fourth_percent": 13, "nitrogen": 0}, "nominal_atomic_percent": {"Al": 8.57, "B": 14.9, "O": 62.76, "Si": 8.94, "Ti": 4.84}, "method": "The learned potential PET-MAD-S 1.6 cooled 6 melts of about 102 atoms (starting temperature 3900 to 4400 K) at 110 to 120 K/ps, with its pressure corrected to DFT's, to 45% of their starting temperature, and then to 300 K in a few ps. r²SCAN+rVV10 then relaxed each glass's atoms and volume at 0 K. Springs kept the hot anions from pairing. So fast a quench leaves more disorder than a real glass has, and the composition may really crystallise or unmix. VASP then calculated the cells in r²SCAN+rVV10 at one k-point, without spin. A cell counts as relaxed if no force is over 0.15 eV/Å. A learned potential proposes how the ions follow a strain or a field, and directions in which it slides are pinned. That can leave one cell's modulus a fifth too high. The moduli are Voigt's averages, an upper bound. Neighbours are counted within 1.32 times the cation's usual distance to its three nearest anions, and their means are over the cations. The mean bond length averages each kind of bond's median. The formation energy is from the elements' crystals and molecules, whose runs had their own cutoff and k-meshes, with no correction. The electrons' responses are plain r²SCAN's. The spectrum is of independent electrons on a finer mesh, with the empty bands raised by HSE06's shift. Tauc's line is fitted where α is 30,000 to 100,000 per cm, and no gap is given where it ends well below the cells' lowest transitions. The index is at 633 nm, from ε∞ in a finite field, with that spectrum's dispersion.", "check_against_measurements": {"summary": "Against measurements on dense films and bulk glasses of oxides and oxynitrides, this method's mean error, and its root-mean-square error in a change, were: density 1% low and 5% (45 cases); Young's modulus 18% low and 21% (29 cases); index 1% high and 3% (34 cases); dielectric constant κ 3% low and 37% (76 cases); Tauc gap 13% low and 23% (31 cases, and 1 with no value). Over amorphous materials of all sorts, they were 1% high and 2% for 50 bond lengths, and 1% high and 13% for 53 coordination numbers. No formation energy or thermal conductivity was compared.", "properties": {"density": {"bar": "met", "least_change_taken_as_resolved": "12%"}, "Young's modulus": {"bar": "missed, with an error in a change of 21% (23% among films), against a bar of 11% and 64% for predicting no change", "least_change_taken_as_resolved": "26%"}, "refractive index": {"bar": "missed, with an error in a change of 4.1% among films, against a bar of 3.5% and 19% for predicting no change", "least_change_taken_as_resolved": "7%"}, "dielectric constant κ": {"bar": "missed, with an error in a change of 37% (45% among films), against a bar of 15% and 90% for predicting no change", "least_change_taken_as_resolved": "57%"}, "Tauc gap": {"bar": "missed, with an error in a change of 23%, against a bar of 9% and 39% for predicting no change", "least_change_taken_as_resolved": "26%"}, "mean bond length": {"bar": "missed, with an error in a change of 2.7% among films, against a bar of 2% and 22% for predicting no change", "least_change_taken_as_resolved": "4%"}, "mean coordination number": {"bar": "missed, with an error in a change of 13% (15% among films), against a bar of 10% and 69% for predicting no change", "least_change_taken_as_resolved": "17%"}}}, "density_g_per_cm3": {"mean": 2.409, "standard_error": 0.037, "cells": 6}, "youngs_modulus_gpa": {"mean": 57.659, "standard_error": 3.611, "cells": 6}, "refractive_index": {"mean": 1.603, "standard_error": 0.011, "cells": 4}, "static_dielectric_constant": {"mean": 5.783, "standard_error": 0.179, "cells": 4}, "tauc_gap_ev": {"mean": 4.753, "standard_error": 0.094, "cells": 4}, "mean_coordination": {"mean": 3.811, "standard_error": 0.028, "cells": 6}, "mean_bond_length_angstrom": {"mean": 1.626, "standard_error": 0.007, "cells": 6}, "formation_energy_ev_per_atom": {"mean": -2.864, "standard_error": 0.005, "cells": 6}, "reuss_lower_bound_on_youngs_modulus_gpa": 43.603, "neighbours": {"Al": {"O": {"number": 4.226, "median_distance_angstrom": 1.779}}, "B": {"O": {"number": 3.044, "median_distance_angstrom": 1.37}}, "O": {"Al": {"number": 0.583, "median_distance_angstrom": 1.779}, "B": {"number": 0.721, "median_distance_angstrom": 1.37}, "Si": {"number": 0.562, "median_distance_angstrom": 1.622}, "Ti": {"number": 0.396, "median_distance_angstrom": 1.874}}, "Si": {"O": {"number": 4.0, "median_distance_angstrom": 1.622}}, "Ti": {"O": {"number": 5.067, "median_distance_angstrom": 1.874}}}, "spectrum": {"note": "Near and below the gap it includes the defect states that so fast a quench leaves.", "photon_energy_ev": [3.8, 4.3, 4.8, 5.3, 5.8, 6.3, 6.8, 7.3, 7.8], "epsilon_2": [0.0, 0.001, 0.055, 0.33, 0.883, 1.065, 1.055, 0.974, 0.926]}, "notes_on_the_results": {"remarks": ["HSE06's highest filled and lowest empty levels at Γ, which may be a defect's, lie 4.70, 4.53, 4.71, 3.60 eV apart in the cells. It puts the six levels on each side of the gap 1.34 eV further apart, on average, than r²SCAN does.", "Tauc's line is fitted to the cells' mean r²SCAN spectrum of independent electrons, raised by that much, where α is 30,000 to 100,000 cm⁻¹. α first reaches 10,000 cm⁻¹ at 4.90 eV and 100,000 cm⁻¹ at 5.60 eV.", "The cells' own indices are 1.614, 1.585, 1.629, 1.583, and those cells' mean density is 2.372 g/cm³."]}, "run_times": ["melt and quench on the learned potential PET-MAD-S 1.6 (with VASP's single points, to correct its pressure), 6 runs (102 atoms): 3,204 to 7,230 s each on 4 vCPUs (AMD EPYC, Intel Xeon).", "r²SCAN+rVV10 relaxation in VASP, 6 runs (102 atoms): 280 to 1,115 s each on 16 vCPUs (AMD EPYC, Intel Xeon).", "r²SCAN response to a field in VASP, 4 runs (102 atoms): 930 to 2,003 s each on 16 vCPUs (AMD EPYC, Intel Xeon).", "r²SCAN response to a field in VASP (again, by damped steps, as the Born charges had missed their sum rule), 3 runs (102 atoms): 2,031 to 2,158 s each on 16 vCPUs (AMD EPYC).", "r²SCAN+rVV10 force constants in VASP, 4 runs (102 atoms): 537 to 1,519 s each on 16 vCPUs (AMD EPYC, Intel Xeon).", "r²SCAN+rVV10 elastic constants in VASP, 6 runs (102 atoms): 809 to 1,498 s each on 16 vCPUs (AMD EPYC, Intel Xeon).", "HSE06 levels in VASP, 4 runs (102 atoms): 184 to 248 s each on 16 vCPUs (AMD EPYC, Intel Xeon).", "r²SCAN optical spectrum in VASP, 4 runs (102 atoms): 526 to 724 s each on 16 vCPUs (AMD EPYC, Intel Xeon)."]}